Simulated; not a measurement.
{"formula": "C11H18N4O5SZn", "space_group": "P-1", "property": "refractive index and optical absorption", "method": {"name": "r²SCAN+rVV10 by independent particles, moved to HSE06's gap, without excitons, local fields, phonons or spin–orbit coupling", "program": "dft", "known_error": "In our tests on 54 crystals with direct gaps over 1.2 eV, it missed the refractive index measured below the gap by 3% on average, while Abbe numbers were about a quarter too high, and absorption near the edge was often only half the measured."}, "notes": ["Local fields would lower the index and the absorption most for light polarised perpendicular to its chains.", "Coordinates of k are in the reciprocal axes of the conventional cell.", "The remaining notes are on the crystal's structure and ground state.", "The gap in r²SCAN+rVV10 is typically 20 to 30% too narrow, by our tests."], "structure": {"cell": {"a": 8.747, "b": 9.82, "c": 10.079, "alpha": 79.1, "beta": 67.48, "gamma": 64.53}, "sites": [["N", "2i", 0.1099, 0.3948, 0.3486], ["N", "2i", 0.174, 0.8055, 0.8022], ["N", "2i", 0.2691, 0.3887, 0.3435], ["N", "2i", 0.3197, 0.8181, 0.8063], ["H", "2i", 0.0763, 0.1704, 0.772], ["H", "2i", 0.0606, 0.0912, 0.3932], ["H", "2i", 0.0675, 0.3083, 0.392], ["H", "2i", 0.0951, 0.3392, 0.0311], ["H", "2i", 0.1254, 0.8349, 0.49], ["H", "2i", 0.1173, 0.8333, 0.2381], ["H", "2i", 0.1537, 0.4943, 0.7977], ["H", "2i", 0.1534, 0.8105, 0.7071], ["H", "2i", 0.156, 0.1691, 0.1321], ["H", "2i", 0.2118, 0.1659, 0.9441], ["H", "2i", 0.2413, 0.4844, 0.6091], ["H", "2i", 0.2405, 0.32, 0.7167], ["H", "2i", 0.3935, 0.8525, 0.0958], ["H", "2i", 0.4075, 0.6677, 0.2679], ["H", "2i", 0.4408, 0.2938, 0.0222], ["H", "2i", 0.4565, 0.4912, 0.8419], ["H", "2i", 0.4975, 0.8966, 0.9147], ["H", "2i", 0.5005, 0.4878, 0.3452], ["Zn", "2i", 0.4688, 0.1987, 0.3669], ["C", "2i", 0.016, 0.5276, 0.2963], ["C", "2i", 0.0646, 0.7882, 0.9346], ["C", "2i", 0.0707, 0.7725, 0.1922], ["C", "2i", 0.1086, 0.2218, 0.042], ["C", "2i", 0.1202, 0.6135, 0.2535], ["C", "2i", 0.1447, 0.787, 0.0311], ["C", "2i", 0.1644, 0.4405, 0.7069], ["C", "2i", 0.278, 0.5208, 0.285], ["C", "2i", 0.3044, 0.8066, 0.9454], ["C", "2i", 0.4408, 0.5482, 0.2628], ["C", "2i", 0.4461, 0.8158, 0.986], ["O", "2i", 0.0466, 0.8137, 0.5834], ["O", "2i", 0.2461, 0.9268, 0.3439], ["O", "2i", 0.3341, 0.0703, 0.4496], ["O", "2i", 0.4308, 0.7989, 0.49], ["O", "2i", 0.4433, 0.0963, 0.7455], ["S", "2i", 0.3965, 0.9239, 0.38]], "relaxed_in": "r²SCAN+rVV10", "starting_structure": "a measured one from the Crystallography Open Database"}, "values": {"refractive_index_at_long_wavelengths": 1.66, "electronic_permittivity": 2.74, "refractive_index_at_589_nm": 1.68, "refractive_index_at_589_nm_by_polarisation": {"at 42° from b": 1.59, "at 38° from c": 1.69, "at 10° from a": 1.76}, "birefringence_at_long_wavelengths": 0.158, "birefringence_at_589_nm": 0.173, "abbe_number": 42, "onset_of_direct_absorption_at_1_per_μm_eV": 5.64, "onset_above_band_gap_eV": 0.22, "onset_of_direct_absorption_at_10_per_μm_eV": 5.84, "direct_absorption_at_589_nm_per_μm": 0, "efficiency_of_an_ideal_solar_cell_0.5_μm_thick_by_direct_absorption_percent": 0.0}, "ground_state": {"method": "r²SCAN+rVV10", "program": "dft", "energy_above_hull_meV_per_atom": 166, "magnetic_order": "none"}, "notes_on_the_results": {"notes": ["Every transition is moved up by 0.89 eV, which makes the least direct gap 5.42 eV, as in HSE06. That is also its band gap.", "The transition across r²SCAN+rVV10's least direct gap, at the zone-boundary point k = (0.5, 0, 0.5), is forbidden or nearly so: its Kane energy 2|p|²/m is under 0.01 eV. The first transition at that point whose mean Kane energy is 1 eV or more lies 0.47 eV higher.", "Some polarisation reaches 1 per μm at 5.61 eV, and at 6.00 eV all of them do, a spread of 0.39 eV. The first polarisation lies at 26° from a and the last at 45° from b, 86° apart.", "Up to 12 eV, the mean ε₂, smoothed by 0.1 eV, has peaks of 3.9 at 6.2 eV and 1.4 at 8.3 eV.", "The onsets share the error of HSE06's gap. In our tests on crystals other than halides to which it gave 4 to 6 eV, HSE06 missed 14 measured band gaps by 0.4 eV on average, nearly always too narrow, and 28 edges of absorption by as much, either way."]}, "run_times": {"this_property": ["HSE06 single point with band energies (80 atoms, 12 k-points, bands at 6 k-points): 44 s on 32 vCPUs (AMD EPYC).", "r²SCAN+rVV10 single point with independent-particle optics (80 atoms, 36 k-points, 312 bands, k·p interpolation between the k-points): 92 s on 16 vCPUs (AMD EPYC).", "r²SCAN+rVV10 single point with independent-particle optics (80 atoms, 36 k-points, 1 k-point for the optics, 125 empty bands): 57 s on 16 vCPUs (AMD EPYC).", "Together these used 63 vCPU-minutes."]}}